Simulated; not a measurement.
{"formula": "PuRh2", "space_group": "Fd-3m", "property": "surface energy and work function", "of": {"face": "(1 1 0)", "terminations": ["PuRh, with Rh at 1.32 Å beneath it as cut", "Rh, with PuRh at 1.34 Å beneath it as cut"]}, "method": {"name": "r²SCAN on a slab", "program": "dft", "known_error": "In our r²SCAN tests on four faces of Fe and Ni, work functions were 0.25 to 1.0 eV too low, and Fe's mean surface energy matched measurement; other magnets' are untested."}, "notes": ["The slab was started in the crystal's magnetic order, and no other was tried at the face.", "Its f electrons can settle in other orbitals than the crystal's, which isn't checked directly. In our tests that moved a metal's surface energy by about 0.1 J/m², and made an oxide's far too high.", "The surface stress is rough: in our test on one face of a metal, it went from 0.8 to 1.9 N/m with the mesh and the thickness.", "The moments are sizes, for each element's outermost atoms, however deep those lie. Each is within a sphere whose radius is about 0.4 of its atom's shortest bond, so a change in that bond at the face changes the value by that alone.", "The slab's two sides differ, so its energy and stress are their means, and any pair of numbers is in the order of the terminations.", "The slab is bare and stoichiometric. A learned potential (PET-OMat) chose its cut and starting positions, from which r²SCAN relaxed it, with its middle held. A reconstruction may have been missed, and no other thickness was tried.", "The values leave out spin–orbit coupling.", "The remaining notes are on the crystal's structure and ground state.", "A partly filled 5f shell has several states in r²SCAN, and a calculation can end in one that is up to 0.1 eV per atom above the lowest, with another gap and another ranking of the magnetic orders. In our tests, r²SCAN's volumes for metals with moments on plutonium ran from 6% too small to 10% too large.", "The ground state's moments on plutonium are the spins alone, without the orbital moments that spin–orbit coupling brings. The real moments on plutonium, and their order, may be quite different, and in many such metals they vanish.", "DFT can miss strong correlation in the 5f bands of plutonium, so the real states at the Fermi level may be quite different.", "r²SCAN can give a metal moments that are too large, or that the real one lacks, and can choose the wrong order."], "caution": "Some of these results are doubtful; see the notes after them.", "values": {"mean_surface_energy_J_per_m2": 1.84, "work_function_eV": [3.22, 4.09], "mean_tensile_surface_stress_averaged_over_directions_N_per_m": 1.7, "outer_atoms_move_out_from_slab_middle_A": [{"Pu": -0.11, "Rh": -0.22}, {"Rh": -0.17}], "moment_within_spheres_of_topmost_atoms_μB": [{"Pu": 5.06}, {"Pu": 4.58}], "their_moment_within_spheres_in_the_crystal_μB": [{"Pu": 4.86}, {"Pu": 4.91}]}, "structure": {"origin_choice": 2, "cell": {"a": 7.519}, "sites": [["Pu", "8a", 0.125, 0.125, 0.125], ["Rh", "16d", 0.5, 0.5, 0.5]], "relaxed_in": "r²SCAN", "starting_structure": "a measured one from the Crystallography Open Database", "slab": {"atoms": 24, "thickness_A": 10.6, "surface_cell": {"a": 5.32, "b": 7.51, "gamma": 90.0}}}, "ground_state": {"method": "r²SCAN", "program": "dft", "energy_above_hull_meV_per_atom": 0, "magnetic_order": "ferromagnetic", "kind_of_order_is_decided_in_this_method": false}, "notes_on_the_results": {"notes": ["The final run lies 0.03 J/m² above the end of the relaxation, so it may be in another state of its spins or orbitals, in which the atoms weren't relaxed.", "The final run leaves forces of up to 0.19 eV/Å, so the moves are rough.", "The cut breaks 35.0 Pu–Rh (3.09 to 3.15 Å), 15.0 Rh–Rh (2.64 to 2.66 Å) and 5.0 Pu–Pu (3.23 to 3.25 Å) bonds per nm², for the two new faces together.", "Another cut of this face gives 1.73 J/m².", "Another cut of this face gives 1.78 J/m².", "The remaining notes are on the crystal's structure and ground state.", "The magnetic order is undecided, since an order that lay near or below parallel spins in rougher runs has no final run on this structure.", "A distortion to a lower symmetry shifts atoms by up to 0.03 Å, which is averaged out in the structure that is given.", "Spin–orbit coupling takes the ground state's density of states at the Fermi level from 1.13 to 1.44 per eV per atom. So large a change may come from a sharp peak, and is then unreliable."]}, "run_times": {"this_property": ["The learned potential PET-OMat, first guess at the structure, which DFT may not use (24 atoms): 9 s on 4 vCPUs (AMD EPYC).", "The learned potential PET-OMat, screening and relaxations of candidate slabs, 3 runs (at most 96 atoms): from 1.9 min (1 face) to 8.2 min (5 faces) on 16 vCPUs (AMD EPYC), summing to 14 min.", "r²SCAN relaxation in a fixed cell, with its SCF unconverged, 4 runs (72 atoms, 16 k-points, spin-polarised, cell with vacuum): 91 min to 3.8 h each on 32 vCPUs (Intel Xeon), summing to 12 h.", "r²SCAN relaxation in a fixed cell, with its SCF unconverged, 7 runs (spin-polarised, cell with vacuum): from 12 min (24 atoms, 35 k-points) to 3.4 h (48 atoms, 28 k-points) on 16 vCPUs, summing to 14 h.", "r²SCAN relaxation in a fixed cell, out of memory, 5 runs (spin-polarised, cell with vacuum): from 6 s (48 atoms, 28 k-points) to 10 s (72 atoms, 16 k-points) on 32 vCPUs (Intel Xeon), summing to 39 s.", "r²SCAN relaxation in a fixed cell, 2 runs (24 atoms, 35 k-points, spin-polarised, cell with vacuum, 8 steps): 52 to 71 min each on 16 vCPUs (Intel Xeon).", "r²SCAN relaxation in a fixed cell (24 atoms, 35 k-points, spin-polarised, cell with vacuum, 8 steps): 1.7 h on 32 vCPUs (Intel Xeon).", "r²SCAN single point, 2 runs (24 atoms, spin-polarised): 36 min (88 k-points, cell with vacuum) and 2.3 h (616 k-points) on 16 vCPUs (Intel Xeon).", "r²SCAN single point, 2 runs (24 atoms, 88 k-points, spin-polarised, cell with vacuum): 55 to 63 min each on 32 vCPUs (Intel Xeon).", "r²SCAN single point, with its SCF unconverged, 3 runs (24 atoms, spin-polarised): from 31 min (88 k-points, cell with vacuum) to 70 min (616 k-points) on 16 vCPUs (Intel Xeon), summing to 2.4 h.", "r²SCAN single point, out of memory (24 atoms, 616 k-points, spin-polarised): 3 s on 32 vCPUs (Intel Xeon).", "Together these used 853 vCPU-hours.", "These runs were for 8 cuts of its faces together."]}}